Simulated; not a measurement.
{"formula": "TiW3N4", "space_group": "Pm-3m", "property": "shifts of the vibrations at Γ with pressure", "method": {"name": "harmonic modes at Γ, from force constants by perturbation theory in r²SCAN, in cells with 2% less and more volume, with the shape and atoms relaxed", "program": "The DFT code, with our own scripts for the modes and their slopes", "known_error": "In our only test on a metal, Sb, the slope was nearly twice the measured one, while in 14 insulators without moments, half of 62 measured slopes, all under 10 cm⁻¹ per GPa, were met within 0.4."}, "notes": ["A Grüneisen parameter is −d ln ν/d ln V, and a slope is that times the frequency over the bulk modulus, both at zero pressure and 0 K.", "A line whose frequency is imaginary or zero is given no shift.", "A negative frequency is an imaginary one.", "The k-points can move a metal's low modes far: in our tests a denser mesh raised one by half in one metal, and made a large imaginary one real in another.", "The values leave out spin–orbit coupling."], "caution": "Some of these results are doubtful; see the notes after them.", "structure": {"cell": {"a": 4.305}, "sites": [["Ti", "1a", 0, 0, 0], ["W", "3c", 0, 0.5, 0.5], ["N", "1b", 0.5, 0.5, 0.5], ["N", "3d", 0.5, 0, 0]], "relaxed_in": "r²SCAN", "starting_structure": "an ordered model of a disordered alloy, made by putting other elements into a structure from the Materials Project or the Crystallography Open Database and relaxing it with the learned potential PET-OMat"}, "values": {"highest_mode_slope_cm-1_per_GPa": null, "highest_mode_gruneisen_parameter": null, "least_gruneisen_parameter_of_modes_from_50_cm-1": null, "modes": [{"frequency_cm-1": -370, "symmetry": "T1u", "allowed_in": "infrared", "gruneisen_parameter": null, "slope_cm-1_per_GPa": null, "kinetic_energy_and_motion": "W 50%, N 50%"}, {"frequency_cm-1": -243, "symmetry": "T1u", "allowed_in": "infrared", "gruneisen_parameter": null, "slope_cm-1_per_GPa": null, "kinetic_energy_and_motion": "Ti 70%, N 20%"}, {"frequency_cm-1": -222, "symmetry": "T2u", "allowed_in": "neither Raman nor infrared", "gruneisen_parameter": null, "slope_cm-1_per_GPa": null, "kinetic_energy_and_motion": "W 83%, N 17%"}, {"frequency_cm-1": 203, "symmetry": "T1u", "allowed_in": "infrared", "gruneisen_parameter": null, "slope_cm-1_per_GPa": null, "kinetic_energy_and_motion": "N 69%, W 28%; stretches W–N"}, {"frequency_cm-1": 357, "symmetry": "T1u", "allowed_in": "infrared", "gruneisen_parameter": null, "slope_cm-1_per_GPa": null, "kinetic_energy_and_motion": "N 74%, W 16%; stretches Ti–N and W–N"}, {"frequency_cm-1": 417, "symmetry": "T2u", "allowed_in": "neither Raman nor infrared", "gruneisen_parameter": null, "slope_cm-1_per_GPa": null, "kinetic_energy_and_motion": "N 83%, W 17%; stretches W–N"}, {"frequency_cm-1": 425, "symmetry": "T1u", "allowed_in": "infrared", "gruneisen_parameter": null, "slope_cm-1_per_GPa": null, "kinetic_energy_and_motion": "N 79%; stretches W–N"}], "bulk_modulus_GPa": 359}, "ground_state": {"method": "r²SCAN", "program": "dft", "energy_above_hull_meV_per_atom": 534, "magnetic_order": "none"}, "notes_on_the_results": {"notes": ["If it's really a metal, free electrons largely hide the infrared lines.", "An imaginary frequency means that in r²SCAN the crystal would distort along that vibration. Moving the atoms along the vibration at 370i cm⁻¹ would lower the space group to P4mm, R3m or Amm2, or further, depending on how its components are combined.", "No shift counts as a value, since the structure is unstable as calculated.", "Its harmonic spectrum, by frozen waves, has a mode of 367i cm⁻¹ at Γ, so the crystal may distort at 0 K, and all of this is for the undistorted structure."]}, "run_times": {"this_property": ["r²SCAN relaxation in a fixed cell, 3 runs (8 atoms, 1,024 k-points, 1 step): 8 to 9 s each on 4 vCPUs (AMD EPYC), summing to 26 s.", "r²SCAN DFPT Γ-point phonons with their ground state, 3 runs (8 atoms, 1,024 k-points): 84 s to 1.8 min each on 16 vCPUs (AMD EPYC), summing to 4.6 min.", "Together these used 75 vCPU-minutes."]}}